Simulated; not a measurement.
{"formula": "VOF3", "space_group": "Pc", "property": "lattice thermal conductivity", "of": {"temperature_K": 600}, "method": {"name": "the phonons' Boltzmann equation with three-phonon, four-phonon and isotope scattering, and wave-like tunnelling between branches, on forces from r²SCAN+rVV10", "program": "The DFT code, phono3py 4.13 and FourPhonon 1.3, with our own scripts for the force constants", "known_error": "In our tests near 300 K, some in PBEsol, crystals that were too anharmonic for this method or had imaginary modes came out at 0.3 to 4 times the measured value."}, "notes": ["The crystal is taken as perfectly ordered, and any mixing of its elements on one kind of site, as in a solid solution, would usually lower the conductivity, and greatly if their masses differ widely.", "An element's sites are numbered in the order in which the structure lists them.", "Wavevectors q are in the reciprocal axes of the conventional cell.", "The remaining notes are on the crystal's structure and ground state.", "In our tests on thirteen oxides of pentavalent V, the gap in r²SCAN was from 13% narrower than the measured one to 30% wider, and more often wider."], "caution": "Some of these results are doubtful; see the notes after them.", "structure": {"cell": {"a": 5.152, "b": 5.005, "c": 5.406, "beta": 118.71}, "sites": [["V", "2a", 0, 0.2326, 0], ["O", "2a", 0.0885, 0.0578, 0.2786], ["F", "2a", 0.336, 0.3586, 0.0507], ["F", "2a", 0.6408, 0.1324, 0.772], ["F", "2a", 0.8856, 0.4604, 0.5811]], "relaxed_in": "r²SCAN+rVV10", "starting_structure": "a calculated one from the Materials Project"}, "values": {"conductivity_W_per_m_K": null}, "ground_state": {"method": "r²SCAN+rVV10", "program": "dft", "energy_above_hull_meV_per_atom": 18, "magnetic_order": "none"}, "notes_on_the_results": {"notes": ["The conductivity isn't settled, since at 600 K the calculated widths of its phonons are on average 9.8% of their frequencies, and we trust this perturbation theory only up to 8%. Without four-phonon scattering, whose calculated rates are unsure once they are so high, the mean width would be 5.5%. The fitted force constants give no imaginary phonon.", "Much of the heat would pass by tunnelling between modes, which this method overestimates in a crystal of weakly bound layers, chains or molecules. The solution itself came to 1.05 W/(m K), as a mean over directions. That and the figures below may be far off, and count as no values. In our tests, crystals that were too anharmonic mostly came out at 0.4 to 0.9 times their measured conductivities, but CuI at 4 times. The force constants were fitted to the forces in 142 randomly displaced supercells, with Born charges found by perturbation theory with r²SCAN.", "By direction, the solution came to 0.81 W/(m K) along a, 1.09 along b and 1.39 along c, and its principal values are 0.66, 1.09 and 1.39. The lowest lies 2° from the normal to b and c. The lowest isn't settled, since much of it is tunnelling between modes, which this method overestimates across weakly bound layers or chains.", "The heat capacity is 3.10 MJ/(m³ K). In displacements as large as classical thermal motion's, the cubic forces are 22% of the harmonic ones. The strongest bonds set that figure, which says little of a loosely held atom. Over all the modes, most of which carry little heat, the phonons' widths are on average 9.8% of their frequencies, and would be 5.5% without four-phonon scattering. Four-phonon collisions make 41% of the scattering of those that carry the heat.", "Half of the heat is carried by phonons below 70 cm⁻¹, and nine tenths below 781, in a spectrum that reaches 1054 and whose widest gap runs from 404 to 604. Half is carried by free paths of over 1.00 nm, in modes that hold 3.3% of the heat capacity. Half is carried by phonons that are faster than 2.1 km/s, and half by those that live longer than 0.48 ps. These medians follow whichever modes still carry the heat, so more scattering can raise them.", "By frequency, in steps of 100 cm⁻¹ from zero, the shares of the heat are 59, 14, 7, 4, 0, 0, 5, 3, 2 and 4%, with 2% above 1000. By branch, counted from the lowest at each wavevector, the first 6 carry 18, 18, 20, 3, 3 and 3%, and the other 24 together 34%.", "These are the 8 modes with the largest shares of the heat on this mesh of 891 wavevectors, each with its number of equivalent wavevectors, its frequency, speed and lifetime, and their joint share: branch 3 at q = (0, 0, 1/9), ×2, 32 cm⁻¹, 4.4 km/s, 4.1 ps, 2.2%; branch 3 at q = (0, 1/11, 1/9), ×4, 46 cm⁻¹, 4.6 km/s, 1.7 ps, 1.6%; branch 3 at q = (1/9, 1/11, −1/9), ×4, 45 cm⁻¹, 4.4 km/s, 1.5 ps, 1.3%; branch 3 at q = (0, 1/11, 0), ×2, 24 cm⁻¹, 3.5 km/s, 4.9 ps, 1.3%; branch 1 at q = (0, 1/11, 0), ×2, 3 cm⁻¹, 5.0 km/s, 2.3 ps, 1.2%; branch 3 at q = (1/9, 0, 0), ×2, 29 cm⁻¹, 3.2 km/s, 4.2 ps, 1.2%; branch 3 at q = (1/9, 0, −1/9), ×2, 33 cm⁻¹, 4.1 km/s, 2.5 ps, 1.2%; branch 3 at q = (1/9, 1/11, 0), ×4, 36 cm⁻¹, 3.1 km/s, 2.6 ps, 1.2%. The modes nearest Γ also stand for the longer waves that the mesh misses, so their shares, and those of the lowest frequencies, depend on the mesh. The four-phonon rates are sampled at random, so the lifetime and share of a mode that is scattered mostly that way can be far off.", "It would be 58% higher without four-phonon scattering, the same with one isotope of each element, and 1% lower by relaxation times, which treat every collision as resisting the flow. Tunnelling between modes gives 49% of it, or 0.51 W/(m K), which is left out of the shares of the heat above. Our own correction for the longest sound waves, which phono3py's mesh samples poorly, gives 5% of the conductivity. In grains of 100 nm, whose walls scatter every phonon, it is 1.03 W/(m K), or 98% as much. That includes 0.51 W/(m K) of tunnelling, which was calculated again with the walls' scattering added to the modes' widths. Of the heat in those grains, tunnelling aside, half is carried below 73 cm⁻¹ and nine tenths below 784, and the lowest three branches carry 55%. Tunnelling isn't calculated again for the mean values without four-phonon scattering and with one isotope of each element, but is held at 0.51 W/(m K).", "By the fitted force constants, the lowest optical mode at Γ is 80 cm⁻¹, with 85% of its kinetic energy on F (31% on F2 and 29% on F3) and 14% on O; and the lowest mode of the waves that double the cell, at q = (0, 1/2, 0), is 43 cm⁻¹, with 44% of its kinetic energy on F (32% on F2), 32% on V and 24% on O. A mode can be low because its atoms are heavy, so these shares needn't show which atom is held most loosely.", "At 600 K its phonons are strongly damped. Heat then also shifts their frequencies, which is left out, and can change the value by a third or more.", "A separate calculation of its harmonic spectrum, by frozen waves, found no imaginary mode at its own wavevectors.", "The remaining notes are on the crystal's structure and ground state.", "The crystal lies 18 meV per atom above another structure of this formula, one from our own calculations in space group P2_1/c."]}, "run_times": {"this_property": ["Drawing of randomly displaced supercells: 2 s on 4 vCPUs (AMD EPYC).", "r²SCAN+rVV10 single point, 82 runs: from 4 s (50 atoms, 6 k-points) to 11 s (50 atoms, 12 k-points) on 16 vCPUs, summing to 10 min.", "r²SCAN+rVV10 single point, 64 runs: from 10 s (30 atoms, 9 k-points) to 32 s (40 atoms, 9 k-points) on 4 vCPUs, summing to 18 min.", "r²SCAN DFPT permittivity and Born charges with their ground state (10 atoms, 72 k-points, further k-points of its own for the field's response): 6 s on 16 vCPUs (AMD EPYC).", "phono3py and FourPhonon, phonon Boltzmann transport with three-phonon scattering and randomly sampled four-phonon processes, after a fit of force constants to given forces (10 atoms, 891 three-phonon q-points): 5.7 min on 16 vCPUs (AMD EPYC).", "Together these used 5.5 vCPU-hours."]}}